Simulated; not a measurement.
{"formula": "Y7Co2Bi2", "space_group": "Imm2", "property": "relaxed structure and formation energy", "method": {"name": "r²SCAN", "program": "dft", "known_error": "On magnetic metals in our tests, it missed measured formation enthalpies by 0.08 eV per atom and volumes by 2% on average. Its competing phases and elements may have used any of our builds. Put on one zero, their energies agreed within 0.13 meV per atom in nine of ten, but about one magnetic run in fifty ended in another state."}, "notes": ["A learned potential took the relaxation's first steps, and DFT finished it. No distortion of lower symmetry was looked for, except any that an order of spins or orbitals brings, so the crystal may be unstable against one.", "The values with spin–orbit coupling rest on a further run, with no atom moved and the spins started along c. All the others leave it out.", "The hull is built from a list of measured and predicted phases of these elements, in the same method. Most of those were relaxed by a learned potential and then loosely by DFT, which in a few left the potential's cell as it was.", "In our tests the cohesive energies of 22 transition metals missed by 0.4 eV per atom on average, and a compound carries its elements' errors in proportion.", "Without spin–orbit coupling, which lowers free atoms of Tl, Pb, Bi and Po, the cohesive energy is too high.", "The states at the Fermi level are averaged over about 0.1 eV.", "A label such as Y1 counts that element's sites, in the structure's order.", "The formation energy is relative to hcp Y (ferromagnetic in r²SCAN, unlike the real metal; the moments lower that metal by about 40 meV per Y atom), ferromagnetic fcc Co (lower in r²SCAN than its usual form) and rhombohedral Bi.", "Our list of phases has no other structure of this formula, so none was compared.", "r²SCAN puts the magnetic metals Cr, Fe and Co too low in energy beside many of their compounds, so one that has been made can seem unstable, most of all where that element is among its competing phases. In our tests, the formation energies of CoSb, Co₂P, Zr₂Co, HfCo₂, FeGe, FeSi and Cr₃Si lay about 0.1 to 0.2 eV per atom above measured ones, but those of Pt's alloys with Cr or Fe (CrPt₃, FePt, FePt₃ and Fe₃Pt) lay about as far below.", "r²SCAN can give a metal moments that are too large, or that the real one lacks, and can choose the wrong order."], "caution": "Some of these results are doubtful; see the notes after them.", "values": {"formation_energy_eV_per_atom": -0.389, "energy_above_hull_meV_per_atom": 96, "cohesive_energy_eV_per_atom": 4.29, "band_gap_eV": 0.0, "states_at_fermi_level_per_eV_per_atom": 0.62, "unenhanced_sommerfeld_coefficient_mJ_per_K2_per_mol_of_atoms": 1.47, "density_g_per_cm3": 6.34, "volume_Å3_per_atom": 27.59, "magnetic_order": "antiferromagnetic", "kind_of_order_is_decided_in_this_method": false, "net_moment_μB_per_formula_unit": 0.0, "formation_energy_with_spin_orbit_eV_per_atom": -0.382, "band_gap_with_spin_orbit_eV": 0.0, "states_at_fermi_level_with_spin_orbit_per_eV_per_atom": 0.64, "dimensions_of_bonding": 3, "is_polar": true, "nearest_neighbours_Å": {"Y–Co": 2.82, "Y–Bi": 3.17}, "neighbours": {"Y1": "3 Bi (2 at 3.17 and 1 at 3.26 Å) and 10 Y (2 at 3.76, 4 at 3.78 and 4 at 3.82 Å)", "Y2": "2 Co at 2.82 Å (84° apart), 3 Bi (1 at 3.19 and 2 at 3.28 Å) and 5 Y (1 at 3.57, 2 at 3.66 and 2 at 3.76 Å)", "Y3": "3 Co (2 at 2.87 and 1 at 3.16 Å), 1 Bi at 3.35 Å and 10 Y at 3.50 to 3.82 Å", "Y4": "2 Co at 2.83 Å (83° apart), 2 Bi at 3.25 Å and 7 Y at 3.50 to 3.78 Å", "Co": "7 Y at 2.82 to 3.16 Å", "Bi1": "7 Y (2 at 3.19, 4 at 3.25 and 1 at 3.26 Å)", "Bi2": "8 Y (2 at 3.17, 4 at 3.28 and 2 at 3.35 Å)"}, "shortest_distances_of_other_pairs_Å": {"Co–Co": 3.76, "Bi–Bi": 3.76}, "lowest_mixture_of_other_formulas": [{"formula": "Y5CoBi2", "space_group": "Pnma", "share_of_atoms": 0.654, "formation_energy_eV_per_atom": -0.633, "structure_is_by_analogy": true}, {"formula": "Y12Co5Bi", "space_group": "Immm", "share_of_atoms": 0.327, "formation_energy_eV_per_atom": -0.211, "structure_is_from": "the Materials Project"}, {"formula": "YCo", "space_group": "R-3m", "share_of_atoms": 0.018, "formation_energy_eV_per_atom": -0.116, "structure_is_from": "the Materials Project"}], "energy_above_that_mixture_meV_per_atom": 96}, "structure": {"cell": {"a": 3.764, "b": 16.313, "c": 9.887}, "sites": [["Y", "2a", 0, 0, 0], ["Y", "4d", 0, 0.1285, 0.4268], ["Y", "4d", 0, 0.311, 0.6255], ["Y", "4d", 0, 0.3511, 0.2781], ["Co", "4d", 0, 0.2427, 0.9248], ["Bi", "2a", 0, 0, 0.6706], ["Bi", "2b", 0, 0.5, 0.7574]], "relaxed_in": "r²SCAN", "before_relaxation": {"source": "a calculated one from the Alexandria database", "space_group": "Imm2", "cell": {"a": 3.69, "b": 16.354, "c": 9.932}, "sites": [["Y", "2a", 0, 0, 0], ["Y", "4d", 0, 0.1347, 0.4387], ["Y", "4d", 0, 0.3165, 0.6315], ["Y", "4d", 0, 0.3444, 0.2864], ["Co", "4d", 0, 0.2392, 0.9422], ["Bi", "2a", 0, 0, 0.677], ["Bi", "2b", 0, 0.5, 0.7697]]}}, "notes_on_the_results": {"notes": ["The magnetic order is undecided, since the lowest states are too close to rank with confidence."]}, "run_times": {"relaxation_and_ground_state": ["The learned potential PET-OMat, first guess at the structure, which DFT may not use (11 atoms): 9 s on 4 vCPUs (AMD EPYC).", "r²SCAN single point, 2 runs (11 atoms): 34 s (192 k-points, light settings) and 39 s (40 k-points, spin-polarised) on 4 vCPUs (AMD EPYC).", "r²SCAN single point, 13 runs (spin-polarised): from 16 s (11 atoms, 192 k-points, light settings) to 6.9 min (44 atoms, 48 k-points, light settings) on 16 vCPUs, summing to 21 min.", "r²SCAN relaxation, 2 runs (spin-polarised): 39 s (11 atoms, 144 k-points, 7 steps) and 54 s (22 atoms, 72 k-points, 5 steps) on 16 vCPUs (AMD EPYC).", "r²SCAN single point with band energies (22 atoms, 160 k-points, bands at 102 k-points, spin-polarised): 2.0 min on 16 vCPUs (AMD EPYC).", "r²SCAN single point with density of states (22 atoms, 32 k-points, 256-point k-mesh for the density of states, spin-polarised): 53 s on 16 vCPUs (AMD EPYC).", "r²SCAN+SOC single point with density of states (22 atoms, 32 k-points, 256-point k-mesh for the density of states): 3.5 min on 16 vCPUs (AMD EPYC).", "Together these used 7.8 vCPU-hours."]}}